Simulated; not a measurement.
{"formula": "K3TeF", "space_group": "Pm-3m", "property": "Bader charges", "method": {"name": "r²SCAN+rVV10, with Bader's analysis of the density", "program": "our DFT code", "known_error": "In our tests on over 100 crystals, our DFT code's and VASP's mean charges of an element differed by 0.01 e in the median, and by about 0.3 e at most, in perchlorates, where our DFT code's match a calculation with all the electrons."}, "notes": ["A Bader charge is not an oxidation state: in a salt it's usually smaller, and in an alloy it also counts how the atoms share the space.", "Our own script averages the atoms' charges, and gives any maximum of the density on a bond between two like atoms of a non-metal or metalloid to those atoms.", "The values leave out spin–orbit coupling.", "The remaining notes are on the crystal's structure and ground state.", "The gap in r²SCAN+rVV10 is typically 20 to 30% too narrow, by our tests.", "With spin–orbit coupling a gap in r²SCAN+rVV10 is usually too narrow, so it needn't be nearer the real one than the gap without."], "structure": {"cell": {"a": 5.212}, "sites": [["K", "3c", 0, 0.5, 0.5], ["Te", "1a", 0, 0, 0], ["F", "1b", 0.5, 0.5, 0.5]], "relaxed_in": "r²SCAN+rVV10", "starting_structure": "a calculated one from the Open Quantum Materials Database"}, "values": {"mean_charges_e": {"K": 0.8, "Te": -1.52, "F": -0.88}, "mean_basin_volumes_Å3": {"K": 21.2, "Te": 61.4, "F": 16.5}}, "ground_state": {"method": "r²SCAN+rVV10", "program": "our DFT code", "energy_above_hull_meV_per_atom": 0, "magnetic_order": "none"}, "run_times": {"this_property": ["Our DFT code, r²SCAN+rVV10 single point with Bader charges (5 atoms, 256 k-points): 9 s on 4 vCPUs (Intel Xeon)."]}}